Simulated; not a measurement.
{"formula": "V14FeRu", "space_group": "P4/mmm", "property": "electric field gradients and quadrupole couplings", "method": {"name": "r²SCAN", "program": "dft", "known_error": "In our tests on 74 crystals, none a known magnet or with a U, 83 quadrupole couplings lay typically 10% from the measured ones, but small ones can be far off, and in four salts with nearly degenerate d orbitals Fe's Mössbauer splittings were mostly 1.6 to 3 times too large."}, "notes": ["The gradients are those of the magnetic state, whose order, uneven filling of the orbitals or slight distortion can give a site a gradient or an asymmetry that the structure's symmetry forbids. An NQR line leaves out the hyperfine field of that order, which would split it.", "The remaining notes are on the crystal's structure and ground state.", "r²SCAN puts the magnetic metals Cr, Fe and Co too low in energy beside many of their compounds, so one that has been made can seem unstable, most of all where that element is among its competing phases.", "r²SCAN can give a metal moments that are too large, or that the real one lacks, and can choose the wrong order."], "caution": "Some of these results are doubtful; see the notes after them.", "structure": {"cell": {"a": 5.909, "c": 5.965}, "sites": [["V", "1a", 0, 0, 0], ["V", "1c", 0.5, 0.5, 0], ["V", "2e", 0, 0.5, 0.5], ["V", "2f", 0, 0.5, 0], ["V", "8r", 0.2483, 0.2483, 0.2526], ["Fe", "1b", 0, 0, 0.5], ["Ru", "1d", 0.5, 0.5, 0.5]], "relaxed_in": "r²SCAN", "starting_structure": "a calculated one from the Alexandria database"}, "values": {"sites": null}, "ground_state": {"method": "r²SCAN", "program": "dft", "energy_above_hull_meV_per_atom": 14, "magnetic_order": "ferrimagnetic"}, "notes_on_the_results": {"notes": ["The gradients are for atoms at rest. Vzz is the tensor's principal value of largest size, in 10²¹ V/m², and η its asymmetry. C_Q is the size of eQVzz/h, for ⁵¹V, which has spin 7/2 and Q = −52 mb (Stone, IAEA, INDC(NDS)-0833, 2021). A site's number counts its element's sites in the structure's order. None is given as a value, since a gradient at V didn't settle.", "At V1, Vzz = +2.47 along c and η = 0, so ⁵¹V has C_Q = 3.11 MHz and its highest NQR line at 0.666 MHz.", "At V2, Vzz = +1.50 along c and η = 0, so ⁵¹V has C_Q = 1.89 MHz and its highest NQR line at 0.405 MHz.", "At V3, Vzz = −1.90 along c and η = 0.62, so ⁵¹V has C_Q = 2.38 MHz and its highest NQR line at 0.490 MHz.", "The gradient at V4 didn't settle, since its Vzz of about +0.04 changes by 0.04 on a coarser mesh of k-points.", "At V5, Vzz = −0.49 along its bonds to Ru and V and η = 0.71, so ⁵¹V has C_Q = 0.620 MHz and its highest NQR line at 0.126 MHz. A coarser mesh of k-points changes it by 8%.", "By Löwdin's projections, V1's d orbitals hold 4.06 electrons, and dxy + dx²−y² − (dxz + dyz)/2 − dz² is −0.01, with z along the axis of Vzz; V2's d orbitals hold 4.03 electrons, and dxy + dx²−y² − (dxz + dyz)/2 − dz² is −0.02, with z along the axis of Vzz; V3's d orbitals hold 4.08 electrons, and dxy + dx²−y² − (dxz + dyz)/2 − dz² is 0.00, with z along the axis of Vzz. These counts move charge from anions to cations, so they compare only between sites with like neighbours, and to about 0.03 electron. A positive imbalance makes Vzz more positive, but uneven p orbitals, which aren't counted, often outweigh it.", "Vzz at other sites: Fe +0.43, Ru +0.06. Vzz at Ru is unsure, since it changes much with the k-points.", "At another element's site that isn't called unsure, a coarser mesh of k-points may change the gradient by up to a quarter, or by 0.04 × 10²¹ V/m² where it is small."]}, "run_times": {"this_property": ["r²SCAN single point with electric field gradients, 2 runs (16 atoms, spin-polarised): 81 s (432 k-points) and 2.8 min (896 k-points) on 16 vCPUs (AMD EPYC).", "r²SCAN single point (16 atoms, 1,008 k-points, spin-polarised): 3.0 min on 16 vCPUs (AMD EPYC).", "Together these used 1.9 vCPU-hours."]}}